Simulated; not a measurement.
{"step": "Si–H + H in a bond of the channel → bare Si + H₂, in a cell of charge +1", "site": "a dangling bond on Si, backed by three Si", "place": "0.5 Å into the Si from interface 2, the lower (001) face of Si under Al₂O₃", "stack": "Al₂O₃ on Si(001)", "series": ["H that takes the H off one passivated site (at H126, a dangling bond on Si, backed by three Si) in a stack of Al₂O₃ on Si(001), by that H", "the step X–H + H in a bond of the channel → bare X + H₂, in a cell of charge +1 (X is the site's own atom), at the dangling bonds in a stack of Al₂O₃ on Si(001)"], "model": "The clean cell has 255 atoms and is 10.9 × 10.9 Å in the plane. It repeats 17 Å of Si and 15 Å of amorphous Al₂O₃, with no vacuum. The cell is a periodic stack of 17 Å of Si(001), at its own r²SCAN lattice in the plane, and 15 Å of amorphous Al₂O₃, of about 3.2 g/cm³. The channel's two faces have 24 Si–O and 4 Si–H bonds, and 2 Si–Si between their own atoms. The film has just enough oxygen to close every shell. The learned potentials NEP89 and PET-MAD melted the film and cooled it over about 110 ps, with restraints that kept the faces' chosen bonds, the layers and a small dipole, and kept it from crystallising. It was chosen from several such quenches for a clean gap and a weak field in the channel, in r²SCAN. r²SCAN made and undid 12 defects in it, to let it settle, and relaxed its atoms and its period. A real interface has many local structures, and this is only one model. The disorder of so small a cell leaves a built-in field of about 0.7 V/nm in the film, in HSE06, which shifts its levels with depth.", "method": "Plane-wave PAW DFT in our DFT code, with waves that fade out about a cutoff of 510 eV and end at 561, the one k-point (¼, ¼, ¼) and 0.01 eV of Gaussian smearing. A model of springs sketched routes for this step, with its possible partners and the sides from which they meet. A learned potential followed those, and proposed 2 routes. The meta-GGA r²SCAN took a single point at each one's top, and relaxed the ends of each, with all atoms free in a fixed lattice. It ran a climbing-image nudged elastic band of five inner images on 2 of them, and the one with about the lowest top is given, with a preference for the named bonds and for low ends. The screened hybrid HSE06 then relaxed that route's ends and band again. The values in the double range-separated hybrid HISS are single points on HSE06's structures. A charge's periodic images are removed by this study's own solution of Komsa and Pasquarello's model for layered dielectrics. A band edge is the bulk's in the same functional, lined up by the potential in its layer. Every functional's start, top and end were solved with a search for lower electronic states. This is one step at one site of one model, and another mechanism can be lower. The energies have no vibrations, tunnelling or temperature.", "known_errors": "Against 10 measured activation energies of H₂'s reaction with dangling bonds and of the H's loss, with zero-point terms, HSE06 was 0.35 eV off on average (16% of their size). That missed our marks, but beat predicting no change between like cases. The others' mean misses were: HISS 0.36 eV (17%), r²SCAN 0.39 eV (18%). At the Si and Ge of a channel, its barriers counted from H₂ in the gas were on average 0.33 eV too low (21%), and its energies to free an H atom 0.48 eV too high (18%). Some of the measured barriers count from H₂ dissolved in the oxide, which could move that first error by 0.1 eV (6%) either way. Those are all in Si, SiGe, SiC or SiO₂, and no other material's, passivant's or step's energy was checked. This stack's HSE06 barrier for holes from Si into amorphous Al₂O₃, as a mean over its interfaces, is 0.44 eV (14%) under the median of 4 laboratories' measurements, which span 0.8 eV. This stack's HSE06 barrier for electrons from the valence edge of Si into amorphous Al₂O₃, as a mean over its interfaces, is 0.74 eV (22%) under the median of 2 laboratories' measurements. In 162 cases drawn at random, a wider search from another seed found a top over 0.1 eV lower in r²SCAN for 11, by up to 1.05 eV (65% of its barrier). In 124 cases, VASP's r²SCAN barrier on the same structures differed by 0.01 eV on average (0.9%). A site alone was relaxed once from the clean stack's structure, with no search for lower forms. ", "conventions": "The reaction energy is the end's less the start's. Each is this route's own local minimum, with the reactants or the products side by side, and their lowest form can lie well under it. Atoms keep their numbers in the clean stack, but for added ones and the site's own H, which follow those, and z runs across the layers. Each near atom is given in one periodic image, so a bond may cross the cell's edge. An IAO charge is an atom's charge in our DFT code's intrinsic atomic orbitals. This thin cell's gap is wider than the bulk's, so it can hold a carrier on atoms that it would leave in a thick layer.", "bonds_in_HSE06": {"broken": ["Si8–H256", "Si8–H257", "Si15–H257"], "formed": ["Si8–Si15", "H256–H257"]}, "barrier_eV": {"HSE06": 0.84, "HISS": 0.97, "r²SCAN": 0.83}, "reverse_barrier_eV": {"HSE06": 0.52, "HISS": 0.57, "r²SCAN": 0.52}, "reaction_energy_eV": {"HSE06": 0.32, "HISS": 0.4, "r²SCAN": 0.31}, "eV over the neutral dangling bond alone, H₂ in the gas and a hole at the valence edge of Si": {"start": {"HSE06": -0.39, "HISS": -0.62, "r²SCAN": -0.13}, "top": {"HSE06": 0.45, "HISS": 0.35, "r²SCAN": 0.7}, "end": {"HSE06": -0.07, "HISS": -0.22, "r²SCAN": 0.18}}, "agreement_of_the_functionals": {"spread_of_the_barrier": "0.14 eV, or 17% of HSE06's barrier", "all_give_the_reaction_energy_one_sign": true}, "paths": {"HSE06": {"distance_along_it_angstrom": [0.0, 0.45, 0.88, 1.32, 2.01, 2.68, 3.27], "uncorrected_energy_eV": [0.0, 0.05, 0.35, 0.83, 0.43, 0.34, 0.31], "lengths_angstrom": {"Si7–H257": [3.27, 2.97, 2.91, 3.08, 3.45, 3.94, 4.42], "Si8–Si15": [2.88, 2.79, 2.56, 2.43, 2.32, 2.3, 2.3], "Si8–H256": [1.49, 1.49, 1.5, 1.6, 1.95, 2.15, 2.24], "Si8–H257": [1.61, 1.64, 1.65, 1.62, 1.9, 2.14, 2.31], "Si15–H257": [1.62, 1.61, 1.67, 2.02, 2.69, 3.16, 3.58], "H256–H257": [2.21, 2.04, 1.61, 1.1, 0.78, 0.77, 0.76]}}, "r²SCAN": {"distance_along_it_angstrom": [0.0, 0.58, 1.25, 2.2, 3.01, 3.12, 3.89], "uncorrected_energy_eV": [0.0, 0.14, 0.82, 0.41, 0.36, 0.36, 0.31], "lengths_angstrom": {"Si7–H257": [3.22, 2.91, 3.1, 3.65, 3.97, 4.0, 4.59], "Si8–Si15": [2.93, 2.67, 2.43, 2.31, 2.29, 2.29, 2.29], "Si8–H256": [1.49, 1.49, 1.61, 2.09, 2.54, 2.57, 2.51], "Si8–H257": [1.62, 1.67, 1.63, 2.05, 2.45, 2.48, 2.59], "Si15–H257": [1.63, 1.61, 2.05, 2.93, 3.44, 3.47, 3.84], "H256–H257": [2.23, 1.88, 1.09, 0.77, 0.75, 0.75, 0.75]}}}, "hydrogen's_vibrations_in_r²SCAN": {"moving_atoms_with_all_others_held": ["H256", "H257"], "harmonic_modes_per_cm": {"start": [322, 598, 612, 1041, 1773, 2129], "top": ["1048i", 415, 633, 795, 1676, 1790], "end": [137, 173, 271, 293, 466, 4233]}, "zero_point_energy_to_add_eV": {"barrier": {"H": -0.072, "D": -0.051}, "reverse_barrier": {"H": -0.016, "D": -0.012}, "reaction_energy": {"H": -0.056, "D": -0.04}}}, "rates": {"about": "Estimates as (kT/h) exp(−barrier/kT), with any zero-point term above, and with no entropy or tunnelling. They are for atoms that already lie as at that end, so the supply of a reactant isn't in them. A barrier under 0.15 eV has none, nor has a path with no top between its ends, or an end that is held or that lies over a dip. The isotope ratio is from the harmonic partition functions of the modes above. An error of 0.1 eV is a factor of 18 at 125 °C, and of 6 at 400 °C.", "forward at 125 °C": {"log10_per_second": {"HSE06": 3.2, "HISS": 1.6, "r²SCAN": 3.3}, "spread_in_decades": 1.7, "rate_over_that_with_D_for_every_moving_H": 2.1}, "forward at 400 °C": {"log10_per_second": {"HSE06": 7.4, "HISS": 6.4, "r²SCAN": 7.5}, "spread_in_decades": 1.1, "rate_over_that_with_D_for_every_moving_H": 1.7}, "reverse at 125 °C": {"log10_per_second": {"HSE06": 6.5, "HISS": 5.9, "r²SCAN": 6.5}, "spread_in_decades": 0.6, "rate_over_that_with_D_for_every_moving_H": 2.4}, "reverse at 400 °C": {"log10_per_second": {"HSE06": 9.4, "HISS": 9.0, "r²SCAN": 9.4}, "spread_in_decades": 0.4, "rate_over_that_with_D_for_every_moving_H": 2.1}}, "electrons_in_HSE06": {"gap of Si, eV": 1.13, "start": {"iao_charges": {"H256": -0.06, "H257": -0.06, "Si8": 0.26, "Si7": 1.12, "Si15": 0.09}}, "top": {"iao_charges": {"H256": 0.02, "H257": 0.14, "Si8": 0.12, "Si7": 1.11, "Si15": -0.09}}, "end": {"iao_charges": {"H256": 0.03, "H257": 0.07, "Si8": 0.21, "Si7": 1.12, "Si15": -0.1}, "localised orbitals over the valence edge of Si": [{"eV": 0.7, "spin": "both", "filling": 0.0, "largest_shares": {"Si8": 0.31, "H256": 0.05}}]}}, "ends_in_HSE06": {"start": [{"atom": "H256", "bonds_angstrom": {"Si8": 1.489}}, {"atom": "H257", "bonds_angstrom": {"Si8": 1.615, "Si15": 1.625}, "bond_angles_degrees": [125.3]}, {"atom": "Si8", "bonds_angstrom": {"H256": 1.489, "H257": 1.615, "Si16": 2.328, "Si5": 2.399}, "bond_angles_degrees": [90.9, 97.6, 110.8, 113.9, 116.6, 125.3]}, {"atom": "Si7", "bonds_angstrom": {"O125": 1.593, "O118": 1.63, "Si10": 2.357, "Si15": 2.388}, "bond_angles_degrees": [97.9, 104.9, 106.6, 112.7, 113.9, 120.7]}, {"atom": "Si15", "bonds_angstrom": {"H257": 1.625, "Si23": 2.363, "Si24": 2.366, "Si7": 2.388}, "bond_angles_degrees": [93.2, 107.4, 107.6, 109.5, 113.8, 124.8]}], "end": [{"atom": "H256", "bonds_angstrom": {"H257": 0.762}}, {"atom": "H257", "bonds_angstrom": {"H256": 0.762}}, {"atom": "Si8", "bonds_angstrom": {"Si15": 2.296, "Si16": 2.309, "Si5": 2.404}, "bond_angles_degrees": [114.2, 115.2, 120.5]}, {"atom": "Si7", "bonds_angstrom": {"O125": 1.597, "O118": 1.631, "Si10": 2.362, "Si15": 2.406}, "bond_angles_degrees": [101.9, 104.4, 107.2, 112.0, 112.8, 118.7]}, {"atom": "Si15", "bonds_angstrom": {"Si8": 2.296, "Si24": 2.361, "Si23": 2.399, "Si7": 2.406}, "bond_angles_degrees": [84.2, 103.2, 107.2, 114.2, 117.0, 122.0]}]}, "near_atoms_in_HSE06_angstrom": {"start": {"H257": [0.12, -0.02, 0.86], "H256": [0.51, 1.09, -1.01], "Si8": [0.14, 1.52, 0.36], "Si15": [-1.03, -0.7, 1.78], "Si7": [-2.67, -1.62, 0.3], "O121": [2.53, -1.8, -0.94], "O125": [-2.24, -2.25, -1.1], "Si16": [1.87, 2.28, 1.73], "Si5": [-1.77, 2.97, 0.31], "Si24": [0.51, -1.96, 3.04], "O118": [-3.69, -0.41, -0.08], "O123": [-2.04, 3.09, -1.27], "Si23": [-2.15, 0.83, 3.2], "O184": [1.71, -0.9, -3.58], "Al136": [-0.1, -1.21, -3.97], "O203": [3.7, 0.81, -2.23], "O246": [-0.48, 0.49, -4.44], "Al229": [-2.71, -2.42, -2.74], "Al150": [2.92, 0.34, -3.65], "Si22": [0.52, 3.56, 3.16], "Al160": [-2.27, 2.94, -3.01], "Si4": [-4.69, 0.75, 0.51], "O215": [-0.67, 3.08, -3.89], "Si13": [-0.83, 4.75, 1.64], "Si10": [-3.62, -3.18, 1.8], "O223": [2.22, 1.93, -4.17], "Si20": [-4.99, -1.83, 3.12], "Si2": [-5.16, -4.32, 0.51]}, "top, those over 0.1 Å from the start": {"H257": [0.0, 0.0, 0.0], "H256": [0.39, 0.77, -0.68], "Si8": [0.0, 1.46, 0.71], "Si15": [-0.94, -0.56, 1.7]}, "end, those over 0.1 Å from the start": {"H257": [0.85, 0.72, -1.12], "H256": [0.2, 1.08, -1.31], "Si8": [-0.09, 1.38, 0.89], "Si15": [-0.93, -0.6, 1.69], "O123": [-1.96, 3.03, -1.27]}}, "other_routes_in_r²SCAN": ["Its top lies 0.02 eV over the given one's."], "run_times": ["r²SCAN relaxation in our DFT code (255 atoms): 63 s on 16 vCPUs (AMD EPYC).", "r²SCAN single point with a search for lower states in our DFT code, 5 runs (254 to 256 atoms): 104 to 365 s each on 16 vCPUs (AMD EPYC, AMD EPYC 9755, Intel Xeon).", "sketches of the reaction's routes from a model of springs: 3 s on 2 vCPUs (Intel Xeon).", "searches for saddles and their ends with a learned potential, and not DFT (256 atoms): 24 s on one shared H100.", "r²SCAN single point in our DFT code, 2 runs (256 atoms): 34 to 48 s each on 16 vCPUs (AMD EPYC).", "r²SCAN relaxation of a reaction's end in our DFT code, 5 runs (254 to 256 atoms): 56 to 150 s each on 16 vCPUs (AMD EPYC, Intel Xeon).", "r²SCAN elastic band in our DFT code, 2 runs (256 atoms): 548 to 1,963 s each on 16 vCPUs (AMD EPYC, Intel Xeon).", "HSE06 relaxation in our DFT code (255 atoms): 289 s on 16 vCPUs (AMD EPYC).", "HSE06 single point with a search for lower states in our DFT code (255 atoms): 433 s on 32 vCPUs (AMD EPYC).", "HSE06 relaxation of a reaction's end in our DFT code, 2 runs (256 atoms): 551 to 738 s each on 16 vCPUs (Intel Xeon, Intel Xeon 6975P-C).", "HSE06 elastic band in our DFT code (256 atoms): 1,483 s on 32 vCPUs (AMD EPYC).", "HSE06 single point with a search for lower states in our DFT code, 3 runs (256 atoms): 32 to 33 s each on one H100.", "HSE06 relaxation of a reaction's end in our DFT code (254 atoms): 18 s on one H200.", "HSE06 single point with a search for lower states in our DFT code (254 atoms): 29 s on one H200.", "HISS single point with a search for lower states in our DFT code, 3 runs (256 atoms): 47 to 48 s each on one H100.", "HISS single point with a search for lower states in our DFT code (255 atoms): 512 s on 32 vCPUs (AMD EPYC).", "HISS single point with a search for lower states in our DFT code (254 atoms): 68 s on one H200.", "r²SCAN displacements of hydrogen in our DFT code, 3 runs (256 atoms): 373 to 464 s each on 16 vCPUs (Intel Xeon, Intel Xeon 6975P-C)."]}